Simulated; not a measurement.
{"series": "Capture at the (+2/+1) level of S_O in β-Ga₂O₃, alone and with a neighbouring defect", "what_changes": "the neighbour", "about": "These values are gathered from the members' own records, and the series may have further members that aren't given here. A pair of members is compared in the methods that have both. The methods disagree on it if two put it in opposite orders, each by more than any stated margin, and it's otherwise too close to tell if one is within that margin. Signs are counted likewise. A percentage is null where the mean size is within the margin. Agreement between methods doesn't show that they're right.", "quantities": [{"quantity": "the level above the valence band, in eV", "methods_and_checks": ["DFT, in supercells of 120 to 224 sites, with the screened hybrid HSE06, r²SCAN with 1/ε∞ of exact exchange (DD-r²SCAN), the middle-range hybrid HISS and plain r²SCAN. Each has its own band edges and its own curves, along the line between the two charges' minima. A small v is a vacancy. HSE06's levels passed their lab check, missing 55 measured ones, mostly in Si, Ge and GaN, by 0.13 eV on average (10% of the gap), while HISS's and r²SCAN's failed it. HSE06's differences within a host missed by 0.14 eV, nearly their own mean size, its only three in oxides were about 0.4 eV too shallow, and no gate oxide or silicon nitride was checked."], "members": [{"member": "S_O", "note": "It lies on site 1 of O's 3 kinds (3 Ga at a mean 1.91 Å in the crystal). +1 is never the stable charge. Its own record has further notes.", "HSE06": 2.07, "DD-r²SCAN": 2.63, "HISS": 2.72, "r²SCAN": 0.9}, {"member": "S_O–H_i", "note": "It lies on site 1 of O's 3 kinds (3 Ga at a mean 1.91 Å in the crystal). +2 is never the stable charge. Its own record has further notes.", "HISS": 1.31, "r²SCAN": 0.08}, {"member": "S_O–Li_i", "note": "It lies on site 1 of O's 3 kinds (3 Ga at a mean 1.91 Å in the crystal). +2 is never the stable charge. Its own record has further notes.", "DD-r²SCAN": 1.46, "HISS": 1.34, "r²SCAN": 0.11}, {"member": "Be_Ga–S_O", "DD-r²SCAN": 1.87, "HISS": 1.77, "r²SCAN": 0.43}, {"member": "F_O–S_O", "note": "It lies on site 1 of O's 3 kinds (3 Ga at a mean 1.91 Å in the crystal) and site 1 of O's 3 kinds (3 Ga at a mean 1.91 Å in the crystal). +2 is never the stable charge. Its own record has further notes.", "HSE06": 0.74, "r²SCAN": 0.06}, {"member": "Mg_Ga–S_O", "note": "It lies on site 1 of O's 3 kinds (3 Ga at a mean 1.91 Å in the crystal) and site 2 of Ga's 2 kinds (6 O at a mean 2.00 Å in the crystal). +2 is never the stable charge.", "HSE06": 0.84, "DD-r²SCAN": 1.51, "HISS": 1.38, "r²SCAN": 0.11}, {"member": "Al_Ga–S_O", "note": "It lies on site 1 of O's 3 kinds (3 Ga at a mean 1.91 Å in the crystal) and site 2 of Ga's 2 kinds (6 O at a mean 2.00 Å in the crystal). +1 is never the stable charge. Its own record has further notes.", "HSE06": 2.05, "DD-r²SCAN": 2.6, "HISS": 2.69}, {"member": "S_O–Si_Ga", "note": "Its own record has further notes. It's outside the gap in r²SCAN.", "HSE06": 0.66, "DD-r²SCAN": 1.28, "HISS": 1.14, "r²SCAN": -0.04}, {"member": "S_O–S_O", "note": "It lies on site 1 of O's 3 kinds (3 Ga at a mean 1.91 Å in the crystal) and site 1 of O's 3 kinds (3 Ga at a mean 1.91 Å in the crystal). +1 is never the stable charge.", "HSE06": 2.44, "DD-r²SCAN": 3.07, "HISS": 3.11, "r²SCAN": 1.47}, {"member": "Cl_O–S_O", "note": "It lies on site 1 of O's 3 kinds (3 Ga at a mean 1.91 Å in the crystal) and site 1 of O's 3 kinds (3 Ga at a mean 1.91 Å in the crystal). +2 is never the stable charge. Its own record has further notes.", "DD-r²SCAN": 1.42, "HISS": 1.28, "r²SCAN": 0.08}, {"member": "S_O–Ti_Ga", "note": "It lies on site 1 of O's 3 kinds (3 Ga at a mean 1.91 Å in the crystal) and site 2 of Ga's 2 kinds (6 O at a mean 2.00 Å in the crystal). +2 is never the stable charge. Its own record has further notes.", "r²SCAN": 0.06}, {"member": "S_O–Zn_Ga", "HSE06": 1.11, "DD-r²SCAN": 1.8, "HISS": 1.68, "r²SCAN": 0.37}, {"member": "S_O–Ga_i", "note": "It lies on site 1 of O's 3 kinds (3 Ga at a mean 1.91 Å in the crystal). +2 is never the stable charge.", "HSE06": 3.37, "DD-r²SCAN": 4.19, "HISS": 4.1, "r²SCAN": 2.5}, {"member": "Ge_Ga–S_O", "note": "It lies on site 1 of O's 3 kinds (3 Ga at a mean 1.91 Å in the crystal) and site 2 of Ga's 2 kinds (6 O at a mean 2.00 Å in the crystal). +2 is never the stable charge. Its own record has further notes. It's outside the gap in r²SCAN.", "DD-r²SCAN": 1.23, "r²SCAN": -0.07}, {"member": "S_O–Zr_Ga", "note": "It lies on site 1 of O's 3 kinds (3 Ga at a mean 1.91 Å in the crystal) and site 2 of Ga's 2 kinds (6 O at a mean 2.00 Å in the crystal). +2 is never the stable charge. Its own record has further notes.", "HSE06": 0.77, "DD-r²SCAN": 1.4, "HISS": 1.24, "r²SCAN": 0.06}, {"member": "In_Ga–S_O", "note": "It lies on site 1 of O's 3 kinds (3 Ga at a mean 1.91 Å in the crystal) and site 2 of Ga's 2 kinds (6 O at a mean 2.00 Å in the crystal). +1 is never the stable charge. Its own record has further notes.", "HSE06": 2.05, "DD-r²SCAN": 2.66, "HISS": 2.78, "r²SCAN": 0.93}, {"member": "S_O–Sn_Ga", "note": "It lies on site 1 of O's 3 kinds (3 Ga at a mean 1.91 Å in the crystal) and site 2 of Ga's 2 kinds (6 O at a mean 2.00 Å in the crystal). +2 is never the stable charge. Its own record has further notes. It's outside the gap in r²SCAN.", "HSE06": 0.57, "DD-r²SCAN": 1.19, "HISS": 1.02, "r²SCAN": -0.09}, {"member": "Hf_Ga–S_O", "note": "It lies on site 1 of O's 3 kinds (3 Ga at a mean 1.91 Å in the crystal) and site 2 of Ga's 2 kinds (6 O at a mean 2.00 Å in the crystal). +2 is never the stable charge. Its own record has further notes.", "HSE06": 0.77, "DD-r²SCAN": 1.4, "HISS": 1.24, "r²SCAN": 0.06}]}, {"quantity": "the mean of the two charges' relaxation energies, in eV", "methods_and_checks": ["DFT, in supercells of 120 to 224 sites, with the screened hybrid HSE06, r²SCAN with 1/ε∞ of exact exchange (DD-r²SCAN), the middle-range hybrid HISS and plain r²SCAN. Each has its own band edges and its own curves, along the line between the two charges' minima. A small v is a vacancy. These missed their lab check: 20 in HSE06, mostly in GaN, were too large by 0.17 eV on average (53% of their mean), as an offset and not a factor, though changes within a host were good to 28%."], "members": [{"member": "S_O", "note": "It lies on site 1 of O's 3 kinds (3 Ga at a mean 1.91 Å in the crystal). +1 is never the stable charge. Its own record has further notes. HSE06's, DD-r²SCAN's, HISS's and r²SCAN's rest on an extended curve. In r²SCAN the relaxation energy of S_O(+2) is from a calculated point that the curves leave out, where the carrier has partly spread.", "HSE06": 2.61, "DD-r²SCAN": 2.98, "HISS": 3.2}, {"member": "S_O–H_i", "note": "It lies on site 1 of O's 3 kinds (3 Ga at a mean 1.91 Å in the crystal). +2 is never the stable charge. Its own record has further notes. r²SCAN's rests on an extended curve.", "HSE06": 1.05, "HISS": 1.12, "r²SCAN": 0.8}, {"member": "S_O–Li_i", "note": "It lies on site 1 of O's 3 kinds (3 Ga at a mean 1.91 Å in the crystal). +2 is never the stable charge. Its own record has further notes. r²SCAN's rests on an extended curve.", "HSE06": 0.95, "HISS": 1.11}, {"member": "Be_Ga–S_O", "HSE06": 1.12, "HISS": 1.27, "r²SCAN": 0.96}, {"member": "F_O–S_O", "note": "It lies on site 1 of O's 3 kinds (3 Ga at a mean 1.91 Å in the crystal) and site 1 of O's 3 kinds (3 Ga at a mean 1.91 Å in the crystal). +2 is never the stable charge. Its own record has further notes. r²SCAN's rests on an extended curve.", "DD-r²SCAN": 1.08}, {"member": "Mg_Ga–S_O", "note": "It lies on site 1 of O's 3 kinds (3 Ga at a mean 1.91 Å in the crystal) and site 2 of Ga's 2 kinds (6 O at a mean 2.00 Å in the crystal). +2 is never the stable charge. r²SCAN's rests on an extended curve.", "HSE06": 1.12, "DD-r²SCAN": 1.21, "HISS": 1.26, "r²SCAN": 0.95}, {"member": "Al_Ga–S_O", "note": "It lies on site 1 of O's 3 kinds (3 Ga at a mean 1.91 Å in the crystal) and site 2 of Ga's 2 kinds (6 O at a mean 2.00 Å in the crystal). +1 is never the stable charge. Its own record has further notes. HSE06's, DD-r²SCAN's, HISS's and r²SCAN's rest on an extended curve. In r²SCAN the relaxation energy of Al_Ga–S_O(+2) is from a calculated point that the curves leave out, where the carrier has partly spread.", "HSE06": 2.68, "DD-r²SCAN": 2.99, "HISS": 3.22}, {"member": "S_O–Si_Ga", "note": "Its own record has further notes. r²SCAN's rests on an extended curve.", "HSE06": 1.11, "DD-r²SCAN": 1.19, "HISS": 1.21, "r²SCAN": 0.82}, {"member": "S_O–S_O", "note": "It lies on site 1 of O's 3 kinds (3 Ga at a mean 1.91 Å in the crystal) and site 1 of O's 3 kinds (3 Ga at a mean 1.91 Å in the crystal). +1 is never the stable charge. r²SCAN's rests on an extended curve.", "HSE06": 1.67, "DD-r²SCAN": 1.83, "HISS": 1.91, "r²SCAN": 1.53}, {"member": "Cl_O–S_O", "note": "It lies on site 1 of O's 3 kinds (3 Ga at a mean 1.91 Å in the crystal) and site 1 of O's 3 kinds (3 Ga at a mean 1.91 Å in the crystal). +2 is never the stable charge. Its own record has further notes. r²SCAN's rests on an extended curve.", "DD-r²SCAN": 1.19, "HISS": 1.19, "r²SCAN": 0.9}, {"member": "S_O–Ti_Ga", "note": "It lies on site 1 of O's 3 kinds (3 Ga at a mean 1.91 Å in the crystal) and site 2 of Ga's 2 kinds (6 O at a mean 2.00 Å in the crystal). +2 is never the stable charge. Its own record has further notes. r²SCAN's rests on an extended curve.", "HSE06": 1.08}, {"member": "S_O–Zn_Ga", "DD-r²SCAN": 1.19, "HISS": 1.23, "r²SCAN": 0.9}, {"member": "S_O–Ga_i", "note": "It lies on site 1 of O's 3 kinds (3 Ga at a mean 1.91 Å in the crystal). +2 is never the stable charge. r²SCAN's rests on an extended curve.", "HSE06": 1.08, "DD-r²SCAN": 1.23, "HISS": 1.33}, {"member": "Ge_Ga–S_O", "note": "It lies on site 1 of O's 3 kinds (3 Ga at a mean 1.91 Å in the crystal) and site 2 of Ga's 2 kinds (6 O at a mean 2.00 Å in the crystal). +2 is never the stable charge. Its own record has further notes. r²SCAN's rests on an extended curve.", "HSE06": 1.07, "DD-r²SCAN": 1.05, "r²SCAN": 0.77}, {"member": "S_O–Zr_Ga", "note": "It lies on site 1 of O's 3 kinds (3 Ga at a mean 1.91 Å in the crystal) and site 2 of Ga's 2 kinds (6 O at a mean 2.00 Å in the crystal). +2 is never the stable charge. Its own record has further notes. r²SCAN's rests on an extended curve.", "HSE06": 1.17, "DD-r²SCAN": 1.27, "HISS": 1.3, "r²SCAN": 0.94}, {"member": "In_Ga–S_O", "note": "It lies on site 1 of O's 3 kinds (3 Ga at a mean 1.91 Å in the crystal) and site 2 of Ga's 2 kinds (6 O at a mean 2.00 Å in the crystal). +1 is never the stable charge. Its own record has further notes. HSE06's, HISS's and r²SCAN's rest on an extended curve.", "HSE06": 2.47, "DD-r²SCAN": 2.67, "HISS": 2.87, "r²SCAN": 2.11}, {"member": "S_O–Sn_Ga", "note": "It lies on site 1 of O's 3 kinds (3 Ga at a mean 1.91 Å in the crystal) and site 2 of Ga's 2 kinds (6 O at a mean 2.00 Å in the crystal). +2 is never the stable charge. Its own record has further notes. r²SCAN's rests on an extended curve.", "HSE06": 1.08, "DD-r²SCAN": 1.21, "HISS": 1.27}, {"member": "Hf_Ga–S_O", "note": "It lies on site 1 of O's 3 kinds (3 Ga at a mean 1.91 Å in the crystal) and site 2 of Ga's 2 kinds (6 O at a mean 2.00 Å in the crystal). +2 is never the stable charge. Its own record has further notes. r²SCAN's rests on an extended curve.", "HSE06": 1.17, "DD-r²SCAN": 1.28, "HISS": 1.32, "r²SCAN": 0.93}]}, {"quantity": "the classical barrier to capturing an electron, in eV, where the level is in the gap and the curves give one under 2.5", "methods_and_checks": ["DFT, in supercells of 120 to 224 sites, with the screened hybrid HSE06, r²SCAN with 1/ε∞ of exact exchange (DD-r²SCAN), the middle-range hybrid HISS and plain r²SCAN. Each has its own band edges and its own curves, along the line between the two charges' minima. A small v is a vacancy. These missed their lab check: half of 16 in HSE06 were 0.12 to 2.3 eV where the measured activation energy is under 0.09, so a high one doesn't show that the real capture is slow."], "members": [{"member": "S_O", "note": "It lies on site 1 of O's 3 kinds (3 Ga at a mean 1.91 Å in the crystal). +1 is never the stable charge. Its own record has further notes. HSE06's, DD-r²SCAN's, HISS's and r²SCAN's rest on an extended curve.", "HSE06": 0.03, "DD-r²SCAN": 0.0, "HISS": 0.01, "r²SCAN": 0.03}, {"member": "S_O–H_i", "note": "It lies on site 1 of O's 3 kinds (3 Ga at a mean 1.91 Å in the crystal). +2 is never the stable charge. Its own record has further notes. HSE06's rests on an extended curve."}, {"member": "S_O–Li_i", "note": "It lies on site 1 of O's 3 kinds (3 Ga at a mean 1.91 Å in the crystal). +2 is never the stable charge. Its own record has further notes."}, {"member": "Be_Ga–S_O"}, {"member": "F_O–S_O", "note": "It lies on site 1 of O's 3 kinds (3 Ga at a mean 1.91 Å in the crystal) and site 1 of O's 3 kinds (3 Ga at a mean 1.91 Å in the crystal). +2 is never the stable charge. Its own record has further notes."}, {"member": "Mg_Ga–S_O", "note": "It lies on site 1 of O's 3 kinds (3 Ga at a mean 1.91 Å in the crystal) and site 2 of Ga's 2 kinds (6 O at a mean 2.00 Å in the crystal). +2 is never the stable charge."}, {"member": "Al_Ga–S_O", "note": "It lies on site 1 of O's 3 kinds (3 Ga at a mean 1.91 Å in the crystal) and site 2 of Ga's 2 kinds (6 O at a mean 2.00 Å in the crystal). +1 is never the stable charge. Its own record has further notes. HSE06's, DD-r²SCAN's, HISS's and r²SCAN's rest on an extended curve.", "HSE06": 0.03, "DD-r²SCAN": 0.0, "HISS": 0.01, "r²SCAN": 0.03}, {"member": "S_O–Si_Ga", "note": "Its own record has further notes. DD-r²SCAN's and HISS's rest on an extended curve."}, {"member": "S_O–S_O", "note": "It lies on site 1 of O's 3 kinds (3 Ga at a mean 1.91 Å in the crystal) and site 1 of O's 3 kinds (3 Ga at a mean 1.91 Å in the crystal). +1 is never the stable charge. HSE06's, DD-r²SCAN's, HISS's and r²SCAN's rest on an extended curve.", "HSE06": 0.0, "DD-r²SCAN": 0.07, "HISS": 0.03, "r²SCAN": 0.0}, {"member": "Cl_O–S_O", "note": "It lies on site 1 of O's 3 kinds (3 Ga at a mean 1.91 Å in the crystal) and site 1 of O's 3 kinds (3 Ga at a mean 1.91 Å in the crystal). +2 is never the stable charge. Its own record has further notes. DD-r²SCAN's rests on an extended curve."}, {"member": "S_O–Ti_Ga", "note": "It lies on site 1 of O's 3 kinds (3 Ga at a mean 1.91 Å in the crystal) and site 2 of Ga's 2 kinds (6 O at a mean 2.00 Å in the crystal). +2 is never the stable charge. Its own record has further notes."}, {"member": "S_O–Zn_Ga"}, {"member": "S_O–Ga_i", "note": "It lies on site 1 of O's 3 kinds (3 Ga at a mean 1.91 Å in the crystal). +2 is never the stable charge. DD-r²SCAN's and r²SCAN's rest on an extended curve.", "HSE06": 0.01, "DD-r²SCAN": 0.02, "HISS": 0.0, "r²SCAN": 0.03}, {"member": "Ge_Ga–S_O", "note": "It lies on site 1 of O's 3 kinds (3 Ga at a mean 1.91 Å in the crystal) and site 2 of Ga's 2 kinds (6 O at a mean 2.00 Å in the crystal). +2 is never the stable charge. Its own record has further notes."}, {"member": "S_O–Zr_Ga", "note": "It lies on site 1 of O's 3 kinds (3 Ga at a mean 1.91 Å in the crystal) and site 2 of Ga's 2 kinds (6 O at a mean 2.00 Å in the crystal). +2 is never the stable charge. Its own record has further notes. DD-r²SCAN's and HISS's rest on an extended curve."}, {"member": "In_Ga–S_O", "note": "It lies on site 1 of O's 3 kinds (3 Ga at a mean 1.91 Å in the crystal) and site 2 of Ga's 2 kinds (6 O at a mean 2.00 Å in the crystal). +1 is never the stable charge. Its own record has further notes. HSE06's, DD-r²SCAN's, HISS's and r²SCAN's rest on an extended curve.", "HSE06": 0.01, "DD-r²SCAN": 0.01, "HISS": 0.0, "r²SCAN": 0.01}, {"member": "S_O–Sn_Ga", "note": "It lies on site 1 of O's 3 kinds (3 Ga at a mean 1.91 Å in the crystal) and site 2 of Ga's 2 kinds (6 O at a mean 2.00 Å in the crystal). +2 is never the stable charge. Its own record has further notes. DD-r²SCAN's and HISS's rest on an extended curve."}, {"member": "Hf_Ga–S_O", "note": "It lies on site 1 of O's 3 kinds (3 Ga at a mean 1.91 Å in the crystal) and site 2 of Ga's 2 kinds (6 O at a mean 2.00 Å in the crystal). +2 is never the stable charge. Its own record has further notes. DD-r²SCAN's and HISS's rest on an extended curve."}]}, {"quantity": "the classical barrier to capturing a hole, in eV, where the level is in the gap and the curves give one under 2.5", "methods_and_checks": ["DFT, in supercells of 120 to 224 sites, with the screened hybrid HSE06, r²SCAN with 1/ε∞ of exact exchange (DD-r²SCAN), the middle-range hybrid HISS and plain r²SCAN. Each has its own band edges and its own curves, along the line between the two charges' minima. A small v is a vacancy. These missed their lab check: half of 16 in HSE06 were 0.12 to 2.3 eV where the measured activation energy is under 0.09, so a high one doesn't show that the real capture is slow."], "members": [{"member": "S_O", "note": "It lies on site 1 of O's 3 kinds (3 Ga at a mean 1.91 Å in the crystal). +1 is never the stable charge. Its own record has further notes."}, {"member": "S_O–H_i", "note": "It lies on site 1 of O's 3 kinds (3 Ga at a mean 1.91 Å in the crystal). +2 is never the stable charge. Its own record has further notes. r²SCAN's rests on an extended curve.", "HSE06": 0.01, "HISS": 0.01}, {"member": "S_O–Li_i", "note": "It lies on site 1 of O's 3 kinds (3 Ga at a mean 1.91 Å in the crystal). +2 is never the stable charge. Its own record has further notes. r²SCAN's rests on an extended curve.", "HSE06": 0.0, "DD-r²SCAN": 0.07, "HISS": 0.02}, {"member": "Be_Ga–S_O", "HSE06": 0.0, "HISS": 0.06, "r²SCAN": 0.07}, {"member": "F_O–S_O", "note": "It lies on site 1 of O's 3 kinds (3 Ga at a mean 1.91 Å in the crystal) and site 1 of O's 3 kinds (3 Ga at a mean 1.91 Å in the crystal). +2 is never the stable charge. Its own record has further notes. r²SCAN's rests on an extended curve.", "HSE06": 0.01, "DD-r²SCAN": 0.04}, {"member": "Mg_Ga–S_O", "note": "It lies on site 1 of O's 3 kinds (3 Ga at a mean 1.91 Å in the crystal) and site 2 of Ga's 2 kinds (6 O at a mean 2.00 Å in the crystal). +2 is never the stable charge. DD-r²SCAN's and r²SCAN's rest on an extended curve.", "HSE06": 0.01, "DD-r²SCAN": 0.03, "HISS": 0.01}, {"member": "Al_Ga–S_O", "note": "It lies on site 1 of O's 3 kinds (3 Ga at a mean 1.91 Å in the crystal) and site 2 of Ga's 2 kinds (6 O at a mean 2.00 Å in the crystal). +1 is never the stable charge. Its own record has further notes."}, {"member": "S_O–Si_Ga", "note": "Its own record has further notes.", "HSE06": 0.02, "DD-r²SCAN": 0.04, "HISS": 0.01}, {"member": "S_O–S_O", "note": "It lies on site 1 of O's 3 kinds (3 Ga at a mean 1.91 Å in the crystal) and site 1 of O's 3 kinds (3 Ga at a mean 1.91 Å in the crystal). +1 is never the stable charge.", "r²SCAN": 0.0}, {"member": "Cl_O–S_O", "note": "It lies on site 1 of O's 3 kinds (3 Ga at a mean 1.91 Å in the crystal) and site 1 of O's 3 kinds (3 Ga at a mean 1.91 Å in the crystal). +2 is never the stable charge. Its own record has further notes. r²SCAN's rests on an extended curve.", "HSE06": 0.01, "DD-r²SCAN": 0.06, "HISS": 0.01}, {"member": "S_O–Ti_Ga", "note": "It lies on site 1 of O's 3 kinds (3 Ga at a mean 1.91 Å in the crystal) and site 2 of Ga's 2 kinds (6 O at a mean 2.00 Å in the crystal). +2 is never the stable charge. Its own record has further notes. r²SCAN's rests on an extended curve.", "HSE06": 0.01}, {"member": "S_O–Zn_Ga", "note": "HSE06's rests on an extended curve.", "HSE06": 0.0, "HISS": 0.06, "r²SCAN": 0.07}, {"member": "S_O–Ga_i", "note": "It lies on site 1 of O's 3 kinds (3 Ga at a mean 1.91 Å in the crystal). +2 is never the stable charge."}, {"member": "Ge_Ga–S_O", "note": "It lies on site 1 of O's 3 kinds (3 Ga at a mean 1.91 Å in the crystal) and site 2 of Ga's 2 kinds (6 O at a mean 2.00 Å in the crystal). +2 is never the stable charge. Its own record has further notes. DD-r²SCAN's rests on an extended curve.", "HSE06": 0.03, "DD-r²SCAN": 0.02}, {"member": "S_O–Zr_Ga", "note": "It lies on site 1 of O's 3 kinds (3 Ga at a mean 1.91 Å in the crystal) and site 2 of Ga's 2 kinds (6 O at a mean 2.00 Å in the crystal). +2 is never the stable charge. Its own record has further notes. r²SCAN's rests on an extended curve.", "HSE06": 0.01, "DD-r²SCAN": 0.05, "HISS": 0.01}, {"member": "In_Ga–S_O", "note": "It lies on site 1 of O's 3 kinds (3 Ga at a mean 1.91 Å in the crystal) and site 2 of Ga's 2 kinds (6 O at a mean 2.00 Å in the crystal). +1 is never the stable charge. Its own record has further notes.", "HSE06": 0.06, "DD-r²SCAN": 0.01, "HISS": 0.02}, {"member": "S_O–Sn_Ga", "note": "It lies on site 1 of O's 3 kinds (3 Ga at a mean 1.91 Å in the crystal) and site 2 of Ga's 2 kinds (6 O at a mean 2.00 Å in the crystal). +2 is never the stable charge. Its own record has further notes.", "HSE06": 0.04, "DD-r²SCAN": 0.02, "HISS": 0.0}, {"member": "Hf_Ga–S_O", "note": "It lies on site 1 of O's 3 kinds (3 Ga at a mean 1.91 Å in the crystal) and site 2 of Ga's 2 kinds (6 O at a mean 2.00 Å in the crystal). +2 is never the stable charge. Its own record has further notes. r²SCAN's rests on an extended curve.", "HSE06": 0.01, "DD-r²SCAN": 0.05, "HISS": 0.01}]}]}